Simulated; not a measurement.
{"material": "amorphous C₆₂Si₃₈ at 2.324 g/cm³", "family": "covalent amorphous films", "design": {"base": "C", "second": "Si", "second_percent": 38, "third": null, "third_percent": 0, "fourth": null, "fourth_percent": 0, "packing": 86}, "nominal_atomic_percent": {"C": 62.0, "Si": 38.0}, "method": "One cell of this glass, which learned potentials quenched from the melt and DFT then relaxed. One cell's values scatter about the glass's. Springs hindered gas molecules from forming while it was hot, and where there is Si they also hinder any O from bonding to C or H. The density is an input. So fast a quench leaves far more dangling bonds than a real film has, and the composition may really crystallise or unmix. VASP then calculated the cells in r²SCAN+rVV10 at one k-point, without spin. A cell counts as relaxed if no force is over 0.15 eV/Å. A learned potential proposes how the ions follow a strain or a field, and directions in which it slides are pinned. That can leave one cell's modulus a fifth too high. The moduli are Voigt's averages, an upper bound. Neighbours are counted within 0.4 Å of the sum of their covalent radii but not across four-membered rings, and their means are over the atoms other than hydrogen. The mean bond length averages each kind of bond's median, and leaves out bonds to hydrogen. The formation energy is from the elements' crystals and molecules, whose runs had their own cutoff and k-meshes, with no correction. The electrons' responses are plain r²SCAN's. The spectrum is of independent electrons on a finer mesh, with the empty bands raised by HSE06's shift. The index is at 633 nm, from ε∞ in a finite field, with that spectrum's dispersion. A defect's absorption can pull a cell's index below √ε∞.", "check_against_measurements": {"summary": "Against measurements on deposited films, at their measured densities, this method's mean error, and its root-mean-square error in a change, were: Young's modulus 15% high and 31% (9 cases, and 4 with no value); index 31% high and 76% (10 cases, and 7 with no value); dielectric constant κ 4% low and 23% (13 cases, and 1 with no value). Over amorphous materials of all sorts, they were 1% high and 2% for 50 bond lengths, and 1% high and 13% for 53 coordination numbers. The index did no better than predicting no change. No formation energy or thermal conductivity was compared.", "properties": {"Young's modulus": {"bar": "missed, with an error in a change of 31%, against a bar of 22% and 143% for predicting no change", "least_change_taken_as_resolved": "37%"}, "dielectric constant κ": {"bar": "missed, with an error in a change of 23%, against a bar of 15% and 40% for predicting no change", "least_change_taken_as_resolved": "27%"}, "mean bond length": {"bar": "missed, with an error in a change of 2.7% among films, against a bar of 2% and 22% for predicting no change", "least_change_taken_as_resolved": "4%"}, "mean coordination number": {"bar": "missed, with an error in a change of 13% (15% among films), against a bar of 10% and 69% for predicting no change", "least_change_taken_as_resolved": "17%"}}, "failed": {"refractive index": "an error in a change of 76%, against a bar of 3.5% and 18% for predicting no change"}}, "atoms_in_the_cell": {"C": 62, "Si": 38}, "density_g_per_cm3": 2.324, "youngs_modulus_gpa": 199.422, "mean_coordination": 3.62, "mean_bond_length_angstrom": 1.841, "formation_energy_ev_per_atom": 0.461, "pressure_gpa": -8.33, "bulk_modulus_gpa": 102.495, "shear_modulus_gpa": 84.809, "hse06_gap_between_levels_at_gamma_ev": 0.513, "failures": ["It gave no response to a field. Its gap in r²SCAN is under 0.25 eV, which is too narrow for a finite field."], "structure_from_the_learned_potential": {"cubic_cell_side_angstrom": 10.899, "positions_angstrom": {"C": [[5.689, 9.057, 2.508], [4.574, 8.038, 4.959], [3.027, 3.095, 0.666], [7.468, 9.199, 5.212], [9.59, 8.401, 8.486], [0.326, 8.506, 5.443], [0.875, 9.808, 5.439], [8.128, 4.821, 2.053], [3.869, 1.796, 4.88], [1.617, 4.734, 4.239], [2.053, 6.177, 6.87], [0.181, 4.029, 1.468], [2.508, 5.842, 0.13], [0.774, 5.916, 4.151], [0.639, 4.645, 9.181], [6.408, 3.17, 3.71], [7.28, 5.994, 4.456], [9.816, 8.28, 5.46], [7.866, 7.876, 0.041], [6.128, 10.155, 9.531], [8.375, 4.925, 9.74], [0.05, 0.026, 5.694], [9.385, 4.191, 7.247], [10.498, 6.494, 0.631], [3.859, 4.372, 2.689], [8.665, 1.896, 1.661], [4.384, 9.407, 5.068], [4.552, 1.117, 2.123], [5.696, 1.477, 8.966], [6.434, 0.284, 8.607], [9.417, 2.865, 4.521], [9.793, 2.344, 10.299], [10.403, 6.018, 3.642], [8.87, 9.419, 5.532], [9.112, 0.098, 0.272], [8.458, 2.374, 0.266], [9.534, 10.765, 5.931], [1.923, 2.966, 6.87], [7.05, 5.808, 2.743], [2.467, 7.116, 0.598], [10.332, 5.16, 6.547], [2.653, 1.092, 4.582], [8.83, 1.164, 10.175], [2.066, 2.803, 10.617], [5.707, 3.982, 0.582], [1.091, 1.428, 2.075], [2.389, 9.698, 2.743], [5.338, 10.729, 10.556], [3.808, 7.543, 1.031], [9.21, 0.595, 1.595], [6.859, 3.536, 6.896], [4.436, 4.714, 5.698], [10.752, 2.68, 4.391], [3.46, 7.232, 4.301], [5.08, 1.2, 10.185], [2.897, 3.636, 2.037], [8.867, 0.906, 6.725], [4.031, 4.399, 8.778], [8.752, 9.423, 8.799], [10.101, 7.234, 8.703], [0.997, 9.353, 2.179], [4.949, 6.909, 0.588]], "Si": [[2.2, 3.544, 8.831], [0.427, 2.442, 0.551], [0.674, 8.045, 0.91], [5.238, 10.447, 1.41], [9.844, 3.835, 9.083], [5.681, 4.425, 2.4], [9.116, 6.565, 10.294], [9.321, 6.376, 5.069], [2.62, 10.1, 4.693], [3.433, 5.276, 4.234], [7.718, 4.937, 7.895], [8.631, 2.69, 6.328], [1.659, 7.173, 5.258], [3.958, 5.681, 7.312], [8.221, 3.119, 3.052], [7.565, 4.058, 0.282], [4.341, 5.233, 10.604], [0.433, 6.053, 7.918], [10.895, 10.896, 2.174], [6.23, 6.904, 7.643], [3.748, 2.968, 6.241], [5.324, 2.961, 7.918], [1.193, 4.537, 6.083], [6.288, 4.367, 5.252], [9.309, 9.253, 10.733], [6.052, 10.122, 4.381], [9.913, 5.352, 2.027], [7.045, 8.566, 9.343], [4.717, 2.371, 0.608], [6.55, 7.452, 1.515], [5.363, 1.572, 3.8], [3.805, 8.422, 2.646], [6.493, 7.548, 5.344], [0.819, 5.167, 0.081], [8.247, 0.315, 8.35], [1.037, 1.682, 5.573], [1.119, 3.337, 2.912], [2.708, 0.692, 2.617]]}}, "structure_relaxed_by_dft": {"cubic_cell_side_angstrom": 10.899, "positions_angstrom": {"C": [[5.696, 9.075, 2.52], [4.579, 8.053, 4.967], [3.017, 3.063, 0.667], [7.496, 9.222, 5.209], [9.545, 8.363, 8.511], [0.346, 8.553, 5.472], [0.878, 9.871, 5.405], [8.119, 4.815, 2.052], [3.832, 1.833, 4.831], [1.618, 4.767, 4.227], [2.074, 6.192, 6.894], [0.18, 4.022, 1.47], [2.528, 5.817, 0.177], [0.77, 5.96, 4.173], [0.662, 4.641, 9.199], [6.406, 3.167, 3.714], [7.27, 5.977, 4.449], [9.842, 8.3, 5.517], [7.862, 7.867, 0.045], [6.1, 10.127, 9.524], [8.378, 4.928, 9.733], [0.066, 0.087, 5.654], [9.395, 4.227, 7.249], [10.499, 6.473, 0.634], [3.852, 4.34, 2.715], [8.648, 1.894, 1.668], [4.385, 9.428, 5.073], [4.54, 1.135, 2.096], [5.646, 1.441, 8.936], [6.388, 0.248, 8.575], [9.411, 2.9, 4.504], [9.787, 2.334, 10.294], [10.407, 6.056, 3.633], [8.9, 9.434, 5.558], [9.125, 0.093, 0.249], [8.464, 2.391, 0.26], [9.545, 10.779, 5.936], [1.918, 2.995, 6.861], [7.041, 5.823, 2.769], [2.48, 7.121, 0.578], [10.343, 5.201, 6.551], [2.636, 1.136, 4.578], [8.841, 1.152, 10.133], [2.048, 2.758, 10.627], [5.715, 3.997, 0.576], [1.083, 1.342, 2.004], [2.413, 9.677, 2.735], [5.31, 10.706, 10.551], [3.831, 7.52, 1.035], [9.175, 0.574, 1.591], [6.872, 3.52, 6.914], [4.441, 4.712, 5.706], [10.773, 2.728, 4.386], [3.455, 7.24, 4.325], [5.049, 1.181, 10.172], [2.859, 3.583, 2.097], [8.883, 0.886, 6.738], [4.031, 4.387, 8.777], [8.718, 9.397, 8.83], [10.129, 7.237, 8.708], [1.007, 9.317, 2.159], [4.978, 6.912, 0.556]], "Si": [[2.198, 3.511, 8.824], [0.398, 2.425, 0.584], [0.676, 8.017, 0.91], [5.227, 10.452, 1.399], [9.855, 3.842, 9.105], [5.684, 4.421, 2.403], [9.098, 6.548, 10.329], [9.38, 6.417, 5.125], [2.622, 10.115, 4.64], [3.427, 5.281, 4.249], [7.721, 4.936, 7.899], [8.662, 2.73, 6.32], [1.661, 7.205, 5.304], [3.975, 5.691, 7.329], [8.221, 3.118, 3.038], [7.578, 4.061, 0.289], [4.36, 5.204, 10.609], [0.454, 6.053, 7.945], [10.862, 10.823, 2.104], [6.25, 6.893, 7.645], [3.729, 3.002, 6.229], [5.317, 2.952, 7.913], [1.19, 4.571, 6.069], [6.3, 4.361, 5.254], [9.298, 9.247, 10.75], [6.058, 10.121, 4.331], [9.913, 5.328, 2.036], [7.012, 8.532, 9.349], [4.712, 2.389, 0.581], [6.558, 7.444, 1.518], [5.38, 1.571, 3.763], [3.822, 8.403, 2.675], [6.523, 7.532, 5.339], [0.829, 5.152, 0.117], [8.203, 0.29, 8.377], [1.028, 1.745, 5.574], [1.12, 3.383, 2.948], [2.7, 0.666, 2.522]]}}, "run_times": ["melt and quenches on learned NEPs in LAMMPS, and an anneal on PET-MAD-S 1.6, 6 runs (100 atoms): 4,830 to 4,918 s each on 4 vCPUs (AMD EPYC).", "r²SCAN+rVV10 relaxation in VASP, 5 runs (100 atoms): 391 to 932 s each on 16 vCPUs (AMD EPYC, Intel Xeon).", "a step, with no result, 3 runs: 39 to 125 s each on 16 vCPUs (AMD EPYC, Intel Xeon).", "r²SCAN+rVV10 elastic constants in VASP, 5 runs (100 atoms): 705 to 1,085 s each on 16 vCPUs (AMD EPYC, Intel Xeon).", "HSE06 levels in VASP, 3 runs (100 atoms): 65 to 105 s each on 16 vCPUs (AMD EPYC, Intel Xeon).", "r²SCAN optical spectrum in VASP, 3 runs (100 atoms): 368 to 696 s each on 16 vCPUs (AMD EPYC, Intel Xeon)."]}